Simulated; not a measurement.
{"formula": "ZrCrB2", "space_group": "Amm2", "property": "Bader charges", "method": {"name": "r²SCAN, with Bader's analysis of the density", "program": "our DFT code", "known_error": "In our tests on over 100 crystals, our DFT code's and VASP's mean charges of an element differed by 0.01 e in the median, and by about 0.3 e at most, in perchlorates, where our DFT code's match a calculation with all the electrons."}, "notes": ["Sites are numbered by element in the order of the structure's list, and are given only where an element's atoms differ by 0.05 e or more.", "A Bader charge is not an oxidation state: in a salt it's usually smaller, and in an alloy it also counts how the atoms share the space.", "Our own script averages the atoms' charges, and gives any maximum of the density on a bond between two like atoms of a non-metal or metalloid to those atoms.", "Electrons between the atoms, as in an electride, count as an atom's unless the density has a maximum there.", "The remaining notes are on the crystal's structure and ground state.", "r²SCAN puts the magnetic metals Cr, Fe and Co too low in energy beside many of their compounds, so one that has been made can seem unstable, most of all where that element is among its competing phases."], "values": {"mean_charges_e": {"Zr": 1.51, "Cr": 0.49, "B": -1.0}, "charges_of_unlike_sites_e": {"B1": -0.88, "B2": -1.12}, "mean_basin_volumes_Å3": {"Zr": 12.5, "Cr": 11.4, "B": 9.7}}, "structure": {"cell": {"a": 3.081, "b": 3.148, "c": 8.94}, "sites": [["Zr", "2a", 0, 0, 0], ["Cr", "2b", 0.5, 0, 0.284], ["B", "2a", 0, 0, 0.717], ["B", "2b", 0.5, 0, 0.621]], "relaxed_in": "r²SCAN", "starting_structure": "a guess, made by putting other elements into a known structure and scaling its cell"}, "ground_state": {"method": "r²SCAN", "program": "our DFT code", "energy_above_hull_meV_per_atom": 276, "magnetic_order": "none"}, "run_times": {"this_property": ["Our DFT code, r²SCAN single point with Bader charges (4 atoms, 4,800 k-points): 33 s on 4 vCPUs (AMD EPYC)."]}}